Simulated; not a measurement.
{"formula": "PbZrO3", "space_group": "Pbam", "property": "point defect", "of": {"defect": "interstitial H"}, "method": {"name": "HSE06 supercell at one k-point, with the atoms relaxed from where r²SCAN left them after a search in PBEsol, and corrected for its size, with r²SCAN's changes of energy in a larger supercell of 160 atoms", "program": "VASP 6.6.1, with our DFT code for the band gap and the permittivities, and pydefect 0.10.1 for the correction", "known_error": "Hydrogen's levels were 0.09 eV from measured ones on average in eight semiconductors, though in wide gaps it came out deep where a shallow state is also seen; those tests had no larger supercell and no relaxation in the hybrid."}, "notes": ["Charges from +1 to −3 were calculated, in a supercell of 80 atoms whose images lie 10.1 Å apart. There, at one mean-value k-point, away from Γ, VASP relaxed 54 defect structures with PBEsol, and then, with r²SCAN, the best at each charge that the defect held. A relaxation stops, often at its first step in the second functional, once it is predicted to gain under 4 meV more in the first or 8 meV in the second, and that gain is counted. One that runs out of steps may have up to 50 meV left. The size correction (after Kumagai and Oba) uses a static permittivity of 45 to 153 by axis.", "The study in r²SCAN has these doubts. A charge more negative than −1 would be unusual for this defect, and isn't counted. Its last electrons may be trapped on the host's atoms beside it. Whether a charge more negative than −1 is stable isn't known, since that turns on an energy that this method can't give. The hybrid started only from its structures, so a level beside a charge of −3 isn't settled here either.", "Only its likeliest places were calculated, so a lower one may have been missed. Only the nearest neighbours are listed, so longer bonds may be left out.", "In such a compound of Pb, HSE06's gap may be too wide as well as too narrow, and the levels' depths err with it.", "The remaining notes are on the crystal's structure and ground state.", "The gap in r²SCAN is typically 20 to 30% too narrow, by our tests.", "With spin–orbit coupling a gap in r²SCAN is usually too narrow, so it needn't be nearer the real one than the gap without."], "caution": "Some of these results are doubtful; see the notes after them.", "values": {"host_band_gap_eV": 3.89, "stable_charges": [1, -1], "further_charges_may_be_stable": true, "transition_levels": [{"charges": "+1/-1", "above_valence_band_eV": 3.1, "below_conduction_band_eV": 0.78}]}, "structure": {"cell": {"a": 5.917, "b": 11.825, "c": 8.221}, "sites": [["Pb", "4g", 0.2027, 0.1302, 0], ["Pb", "4h", 0.1936, 0.1243, 0.5], ["Zr", "8i", 0.2397, 0.3762, 0.2504], ["O", "4e", 0, 0, 0.2964], ["O", "4f", 0, 0.5, 0.269], ["O", "4g", 0.1987, 0.9031, 0], ["O", "4h", 0.2233, 0.8444, 0.5], ["O", "8i", 0.0328, 0.2383, 0.2205]], "relaxed_in": "r²SCAN", "starting_structure": "a measured one from the Crystallography Open Database"}, "ground_state": {"method": "r²SCAN", "program": "our DFT code", "energy_above_hull_meV_per_atom": 34, "magnetic_order": "none"}, "notes_on_the_results": {"notes": ["VASP then relaxed the perfect cell and six of the defect's structures in HSE06, on the same lattice. The perfect cell's atoms moved by up to 0.04 Å, which gained 0.04 eV, and the defect's structures were given the same moves beforehand. The valence-band top is the perfect cell's highest level, moved by r²SCAN's step from its k-point to the true top. The gap of 3.89 eV is HSE06's by our DFT code on r²SCAN's structure, plus the 0.03 eV by which relaxing widened it at the cell's k-point. These values leave out spin–orbit coupling, which narrows the ground state's gap by 0.29 eV.", "With r²SCAN, VASP also relaxed the states that are stable or nearly so in a larger supercell, of 160 atoms whose images lie 14.4 Å apart, and corrected them likewise. That changed their energies by 0.00 eV at +1, +0.01 eV at 0, +0.04 eV at −1, +0.06 eV at −2 and +0.05 eV at −3. HSE06 wasn't run in that cell, and its energies at those charges are given the same changes.", "As the Fermi level rises through the gap, the defect's charge seems to go from +1 to −1, then −3. (+1/−1) lies 3.10 eV above the valence-band top and 0.78 eV below the conduction-band bottom. It takes more than one electron at once (negative U), and there the charge 0 lies 0.78 eV higher by a hydrogen-like estimate. (−1/−3) isn't settled, and came out 3.77 eV above the valence-band top and 0.12 eV below the conduction-band bottom. It takes more than one electron at once (negative U), and there the charge −2 lies 0.24 eV higher.", "Counting from the valence-band top, the study from r²SCAN's energies, in HSE06's gap of 3.86 eV on r²SCAN's structure, has (+1/−1) at 2.94 eV; (−1/−3) at 3.75 eV. Not all of that study's levels are settled.", "At a charge of +1, it has 1 O at 0.97 Å. At a charge of −1, it has 3 O at 2.14 to 2.37 Å, 2 Pb at 2.17 to 2.48 Å and 2 Zr at 2.21 Å. At a charge of −3, it has 2 Pb at 2.02 to 2.39 Å, 2 Zr at 2.20 Å and 3 O at 2.29 to 2.45 Å, and one O atom has moved 1.0 Å away from it.", "The defect's own relaxation in HSE06 gained 0.03 eV at +1, 0.02 eV at 0, 0.02 eV at −1, 0.04 eV at −2 and 0.20 eV at −3.", "From H₂ gas at 1000 K and 1 bar, whatever else that would form, H⁺ costs −1.38 eV with the Fermi level at the valence-band top.", "The following capture's numbers are only for information, and aren't settled, since one of its two states isn't counted as stable. At a charge of −3 the defect can capture a hole from the valence-band top, which frees 3.53 eV. The atoms then rearrange, by 19.7 amu^½ Å in mass-weighted distance, and give 0.82 eV to phonons, so the emission peaks at 2.71 eV. Of that relaxation, 0.27 eV is the correction for the cell's size, mostly for the ions' polarisation beyond it. The motion and its forces are only those within the cell. An atom moves by 1.5 Å or more, so that distance is too long if a like site lies nearer. By the forces that set off that motion, the phonons' mean energy is 46 meV, and so the Huang–Rhys factor is 18. That makes the band 0.46 eV wide at half its height in the cold, and 0.54 eV at 300 K. The two states' parabolas cross 2.3 eV up, which is the classical barrier to capture without light. Any error in HSE06's gap passes into these energies. This capture is at the level (−2/−3), 3.53 eV above the valence-band top and 0.36 eV below the conduction-band bottom. That isn't among the levels above, since the state at a charge of −2 misses being stable by 0.24 eV where it comes nearest. In that state, with one unpaired electron and 65% of the atoms' spin on one Pb and two Zr, it has 2 Zr at 2.15 Å, 2 Pb at 2.18 to 2.47 Å and 3 O at 2.21 to 2.48 Å.", "At a charge of −1 and −3 at least one starting structure didn't settle, or rearranged the whole cell, and is left out. That near the conduction-band bottom, and at so high a charge, (−1/−3) may not lie in the gap at all, given the error of the correction for the cell's size.", "The remaining notes are on the crystal's structure and ground state.", "The ground state's band edges weren't searched for again with spin–orbit coupling, so its gap with that may be too wide."]}, "run_times": {"this_property": ["Our DFT code, r²SCAN single point (40 atoms, 16 k-points): 17 s on 4 vCPUs (AMD EPYC).", "Our DFT code, HSE06 single point with band energies (40 atoms, 18 k-points, bands at 5 k-points): 3.3 min on 32 vCPUs (AMD EPYC).", "Our DFT code, r²SCAN single point with band energies (40 atoms, 32 k-points, bands at 4 k-points): 9 s on 16 vCPUs (AMD EPYC).", "Our DFT code, r²SCAN DFPT Γ-point phonons, permittivity and Born charges with their ground state (40 atoms, 16 k-points, further k-points of its own for the field's response): 2.6 min on 16 vCPUs (AMD EPYC).", "Our DFT code, r²SCAN DFPT Γ-point phonons with their ground state (40 atoms, 72 k-points): 5.9 min on 16 vCPUs (AMD EPYC).", "pydefect, finite-size charge corrections, 73 runs: 2 to 5 s each on 4 vCPUs, summing to 3.2 min.", "Its runs, timed or not, include those on the perfect crystal, and the semilocal search for the defect's structures."]}}